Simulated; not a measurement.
{"formula": "Bi4Cu4S9", "space_group": "Pnma", "property": "point defect", "of": {"defect": "S vacancy", "site": ["S", "4c", 0.1899, 0.25, 0.2473]}, "method": {"name": "r²SCAN supercell at one k-point, searched from several starting structures in PBEsol, corrected for its size, and set against HSE06's band edges", "program": "VASP 6.6.1, with our DFT code for the band edges and the permittivity, and pydefect 0.10.1 for the correction", "known_error": "Seven anion vacancies' levels were 0.6 eV from measured ones on average; formation energies were 0.5 eV off for Schottky and Frenkel pairs, nearly all in halides, and a like calculation of neutral oxygen vacancies was 0.8 eV off."}, "notes": ["The remaining notes are on the crystal's structure and ground state.", "The ground state's band edges weren't searched for again with spin–orbit coupling, so its gap with that may be too wide. The ground state's two gaps alone don't show whether spin–orbit coupling has inverted the bands.", "r²SCAN puts Cu's and Ag's filled d levels too high, so such a compound's gap is typically 0.6 to 1.1 eV too narrow, and can close.", "With spin–orbit coupling a gap in r²SCAN is usually too narrow, unless the bands are inverted, so it needn't be nearer the real one than the gap without."], "caution": "Some of these results are doubtful; see the notes after them.", "structure": {"cell": {"a": 31.896, "b": 3.924, "c": 11.616}, "sites": [["Bi", "4c", 0.0275, 0.25, 0.1302], ["Bi", "4c", 0.2205, 0.25, 0.8524], ["Bi", "4c", 0.3918, 0.25, 0.2644], ["Bi", "4c", 0.4097, 0.25, 0.896], ["Cu", "4c", 0.0153, 0.25, 0.5816], ["Cu", "4c", 0.1362, 0.25, 0.1122], ["Cu", "4c", 0.1947, 0.25, 0.5657], ["Cu", "4c", 0.3053, 0.25, 0.6575], ["S", "4c", 0.0203, 0.25, 0.3691], ["S", "4c", 0.0303, 0.25, 0.8842], ["S", "4c", 0.0857, 0.25, 0.6089], ["S", "4c", 0.1435, 0.25, 0.9195], ["S", "4c", 0.154, 0.25, 0.4027], ["S", "4c", 0.1899, 0.25, 0.2473], ["S", "4c", 0.2628, 0.25, 0.5068], ["S", "4c", 0.3165, 0.25, 0.1733], ["S", "4c", 0.4023, 0.25, 0.6683]], "relaxed_in": "r²SCAN", "starting_structure": "a measured one from the Crystallography Open Database"}, "values": {"host_band_gap_eV": 1.55, "stable_charges": [0, -2], "further_charges_may_be_stable": true, "transition_levels": [{"charges": "0/-2", "above_valence_band_eV": 1.08, "below_conduction_band_eV": 0.46}], "formation_energy_with_fermi_level_at_valence_band_top_eV": {"0": 0.61, "-1": 1.76, "-2": 2.78}, "formation_energy_with_fermi_level_in_mid_gap_eV": 0.61, "growth_for_these_energies": {"favours_the_defect": "most", "chemical_potentials_from_elements_at_0_K_eV": {"S": -0.42}, "in_equilibrium_with": ["the phases into which the crystal would decompose, in its place", "solid Cu₃S₂ (structure by analogy)", "solid CuS from our own calculations"]}, "capture_of_a_carrier": {"charge_before": -2, "captures": "hole", "zero_phonon_line_eV": 1.01, "relaxation_energy_eV": 0.25, "mean_phonon_energy_meV": 17, "huang_rhys_factor": 14.8, "classical_barrier_to_nonradiative_capture_eV": 0.57, "emission_peak_if_radiative_eV": 0.76, "emission_width_at_300_K_eV": 0.27}}, "ground_state": {"method": "r²SCAN", "program": "our DFT code", "energy_above_hull_meV_per_atom": 17, "magnetic_order": "none"}, "notes_on_the_results": {"notes": ["Charges from +2 to −2 were calculated, in a supercell of 204 atoms whose images lie 11.6 Å apart. There, at one mean-value k-point, away from Γ, VASP relaxed 14 defect structures with PBEsol, and then, with r²SCAN, the best at each charge that the defect held. A relaxation stops, often at its first step in the second functional, once it is predicted to gain under 4 meV more in the first or 8 meV in the second, and that gain is counted. One that runs out of steps may have up to 50 meV left. The size correction (after Kumagai and Oba) uses a static permittivity of 22 to 103 by axis. Of three sites it is on the one that is lowest at a charge of 0, by 0.30 and 0.72 eV in PBEsol. Its other charges were started only there, and on another site its levels may differ. Of the nine sites that S has, only three were calculated.", "Aligned by the mean electrostatic potential, HSE06's valence-band top lies 0.62 eV below r²SCAN's, and its conduction-band bottom 0.01 eV below r²SCAN's, whose gap is 0.94 eV with the supercell's settings. These values leave out spin–orbit coupling, which narrows the ground state's gap by 0.48 eV. Unless it is said below, a deep level stays put while those edges move, so its depth changes by that edge's shift.", "The level (0/−2) takes more than one electron at once, but there the charge −1 lies 0.07 eV higher, so near that a negative U isn't shown.", "At a charge of 0, one S atom nearby moves 1.6 Å, to lie between two empty sites, and then has 3 Cu at 2.25 to 2.36 Å and 1 Bi at 2.72 Å. At a charge of −2, one S atom nearby moves 1.9 Å, into the empty site (so that the vacancy is then on that atom's site), and then has 3 Cu at 2.21 to 2.34 Å.", "These energies put the crystal 17 meV per atom above its competing phases of other formulas, which is within the functional's error, so it is taken as level with them, which narrows the chemical potentials' range or fixes them.", "At a charge of −2 the defect can capture a hole from the valence-band top, which frees 1.01 eV. The atoms then move, by 5.0 amu^½ Å in mass-weighted distance, and give 0.25 eV to phonons, so the emission peaks at 0.76 eV. Of that relaxation, 0.03 eV is the correction for the cell's size, mostly for the ions' polarisation beyond it. The motion and its forces are only those within the cell. By the forces that set off that motion, the phonons' mean energy is 17 meV, and so the Huang–Rhys factor is 15. That makes the band 0.15 eV wide at half its height in the cold, and 0.27 eV at 300 K. The two states' parabolas cross 0.57 eV up, which is the classical barrier to capture without light. Any error in HSE06's gap passes into these energies. This capture is at the level (−1/−2), 1.01 eV above the valence-band top and 0.53 eV below the conduction-band bottom. That isn't among the levels above, since the state at a charge of −1 misses being stable by 0.07 eV where it comes nearest. In that state, with one unpaired electron and 47% of the atoms' spin on two Bi, one S atom nearby moves 1.8 Å, into the empty site (so that the vacancy is then on that atom's site), and then has 3 Cu at 2.23 to 2.36 Å. Stiff modes rule the phonons' mean energy, so the Huang–Rhys factor is a lower bound. In our tests in GaN, this method's emission peaks were 0.15 to 0.9 eV too low.", "A separate search, for the crystal's doping limits, found this defect lower, with a formation energy at the valence-band top of 5.67 eV at a charge of −4, though perhaps on another site. So a stable charge or a level may be missing or wrong here.", "With the Fermi level less than 0.16 eV below the conduction-band bottom its energy is below zero, so it would form until it had pushed the Fermi level back.", "At a charge of −2 the vacancy has moved from the site that is named to a neighbouring one, which may be of another kind. Only the nearest neighbours are listed, so longer bonds may be left out.", "The remaining notes are on the crystal's structure and ground state.", "Learned potentials relaxed some other structures of this formula and put them higher, and DFT didn't calculate them, so one may still be lower."]}, "run_times": {"this_property": ["Our DFT code, r²SCAN single point (68 atoms, 10 k-points): 23 s on 16 vCPUs (AMD EPYC).", "Our DFT code, HSE06 single point with band energies (68 atoms, 6 k-points, bands at 3 k-points): 16 min on 32 vCPUs (Intel Xeon).", "Our DFT code, r²SCAN single point with band energies (68 atoms, 16 k-points, bands at 4 k-points): 26 s on 16 vCPUs (AMD EPYC).", "Our DFT code, r²SCAN DFPT Γ-point phonons, permittivity and Born charges with their ground state (68 atoms, 20 k-points, 88-point k-mesh for the density and further k-points of its own for the field's response): 23 min on 32 vCPUs (AMD EPYC).", "pydefect, finite-size charge corrections, 14 runs: 3 to 8 s each on 4 vCPUs, summing to 65 s.", "Its runs, timed or not, include those on the perfect crystal, and any on an element, but not those behind its hull of competing phases."]}}